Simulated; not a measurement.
{"formula": "MnNi2Ir", "space_group": "P4/mmm", "property": "magnetic ground state among collinear orders", "method": {"name": "r²SCAN", "program": "dft", "known_error": "On metals of V to Ni other than oxides and halides in our tests, it told rightly whether a magnet has a net moment or is an antiferromagnet in 82 of 96, made strong magnets' net moments 14% too large on average, and gave moments to 13 of 22 that have no magnetic order. Its competing phases and elements may have used any of our builds. Put on one zero, their energies agreed within 0.13 meV per atom in nine of ten, but about one magnetic run in fifty ended in another state."}, "notes": ["The moments are spins alone, and a site's is that within a sphere whose radius is about 0.4 of its atom's shortest bond.", "The values with spin–orbit coupling rest on a further run, with no atom moved and the spins started along c. All the others leave it out.", "The polarisation is averaged over about 0.1 eV.", "Moments that are too large can reverse the polarisation's sign, as they do in iron.", "In our tests r²SCAN made most magnetic metals' net moments too large, a few by over half. A weak moment can be several times too large, and even a large one may not be real."], "caution": "Some of these results are doubtful; see the notes after them.", "structure": {"cell": {"a": 3.638, "c": 3.667}, "sites": [["Mn", "1a", 0, 0, 0], ["Ni", "2e", 0, 0.5, 0.5], ["Ir", "1c", 0.5, 0.5, 0]], "relaxed_in": "r²SCAN", "starting_structure": "a calculated one from the Alexandria database"}, "values": {"magnetic_order": "ferromagnetic", "kind_of_order_is_decided_in_this_method": false, "net_moment_μB_per_formula_unit": 4.7, "magnetisation_T": 1.13, "site_moments_μB": {"Mn": 3.44, "Ni": 0.57, "Ir": 0.22}, "spin_polarisation_at_fermi_level_percent": 28, "with_spin_orbit": {"sizes_of_spin_moments_μB": {"Mn": 3.44, "Ni": 0.56, "Ir": 0.22}, "net_spin_moment_μB_per_formula_unit": 4.68}, "without_it_on_the_same_k_points": {"sizes_of_spin_moments_μB": {"Mn": 3.44, "Ni": 0.57, "Ir": 0.22}, "net_spin_moment_μB_per_formula_unit": 4.69}, "list_of_orders": [{"order": "parallel spins", "energy_meV_per_magnetic_atom": 0}, {"order": "spins opposed in all of the Mn–Mn pairs at 3.64 Å and none at 3.67 Å", "energy_meV_per_magnetic_atom": 2.1}, {"order": "spins opposed in none of the Mn–Mn pairs at 3.64 Å and all at 3.67 Å", "energy_meV_per_magnetic_atom": 4.6}, {"order": "spins opposed in none of the Mn–Mn pairs at 3.64 Å and half at 3.67 Å", "energy_meV_per_magnetic_atom": 4.8}]}, "ground_state": {"method": "r²SCAN", "program": "dft", "energy_above_hull_meV_per_atom": 65}, "notes_on_the_results": {"notes": ["By their coarse meshes of k-points, the list's energies can be several meV off.", "The magnetic order is undecided, since the lowest states are too close to rank with confidence. One of them has a net moment of 0.6 μB per formula unit, and the values are for another.", "This is the lowest state found from eight collinear starts. The list's distances and energies, per Mn or Ni atom, are from rougher runs with fewer k-points, on the structure relaxed from parallel spins. With the two compared states relaxed and with the full k-points, the best other state of short period lies 3.5 meV per Mn or Ni atom higher. An order that turns over less often, as with two layers up and two down, or unevenly, as with one spin in four, lies closer to parallel spins, at +1.9 meV per Mn or Ni atom with the full k-points, but isn't counted as the best other state. The list leaves out further states, from +38 up."]}}